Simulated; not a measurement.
{"formula": "AsSeCl", "space_group": "P3m1", "property": "relaxed structure and formation energy", "method": {"name": "r²SCAN+rVV10", "program": "dft", "known_error": "On layered crystals in our tests, it missed measured formation enthalpies by 0.08 eV per atom and volumes by 1.9% on average. Its competing phases and elements may have used any of our builds. Put on one zero, their energies agreed within 0.13 meV per atom in nine of ten, but about one magnetic run in fifty ended in another state."}, "notes": ["A learned potential took the relaxation's first steps, and DFT finished it. No distortion of lower symmetry was looked for, except any that an order of spins or orbitals brings, so the crystal may be unstable against one.", "The hull is built from a list of measured and predicted phases of these elements, in the same method. Most of those were relaxed by a learned potential and then loosely by DFT, which in a few left the potential's cell as it was.", "The gap in r²SCAN+rVV10 is typically 20 to 30% too narrow, by our tests."], "structure": {"cell": {"a": 3.703, "c": 6.044}, "sites": [["As", "1a", 0, 0, 0], ["Se", "1b", "1/3", "2/3", 0.2395], ["Cl", "1c", "2/3", "1/3", 0.7212]], "relaxed_in": "r²SCAN+rVV10", "before_relaxation": {"source": "a calculated one from the Alexandria database", "space_group": "P3m1", "cell": {"a": 3.756, "c": 6.695}, "sites": [["As", "1a", 0, 0, 0], ["Se", "1b", "1/3", "2/3", 0.2184], ["Cl", "1c", "2/3", "1/3", 0.7533]]}}, "values": {"formation_energy_eV_per_atom": -0.449, "energy_above_hull_meV_per_atom": 30, "cohesive_energy_eV_per_atom": 2.81, "band_gap_eV": 1.3, "gap_is_direct": false, "least_direct_gap_eV": 1.36, "density_g_per_cm3": 4.38, "volume_Å3_per_atom": 23.93, "magnetic_order": "none", "dimensions_of_bonding": 2, "is_polar": true, "nearest_neighbours_Å": {"As–Se": 2.58, "As–Cl": 2.72}, "neighbours": {"As": "3 Se at 2.58 Å and 3 Cl at 2.72 Å", "Se": "3 As at 2.58 Å", "Cl": "3 As at 2.72 Å"}, "lowest_mixture_of_other_formulas": [{"formula": "As2Se3", "space_group": "P2_1/c", "share_of_atoms": 0.556, "formation_energy_eV_per_atom": -0.137, "structure_is_from": "the Materials Project"}, {"formula": "AsCl3", "space_group": "P2_12_12_1", "share_of_atoms": 0.444, "formation_energy_eV_per_atom": -0.905, "structure_is_from": "the Materials Project"}], "energy_above_that_mixture_meV_per_atom": 30}, "notes_on_the_results": {"notes": ["Through its 3 Se and 3 Cl, As shares edges with 6 As.", "The strongest bonds, judged by their lengths, form layers, and the shortest contact between those is Se–Cl at 3.61 Å.", "The formation energy is relative to grey As, trigonal Se and Cl₂ molecules.", "Another structure of this formula, one built by analogy with a form of AsSeI, in space group P2_1/c, whose strongest bonds, judged by their lengths, form chains, lies 13 meV per atom below the crystal. That structure has a formation energy of −0.462 eV per atom and 25.9 Å³ per atom, and is listed with 12 atoms in its primitive cell. On its own mesh of k-points, that structure's gap is 1.5 eV in r²SCAN+rVV10.", "No moments survive from a start with parallel spins.", "The band gap is indirect, from a point near k = (0.07, 0, 0.49) to A. At their nearest, the two edges' k-points lie 0.13 Å⁻¹ apart. The least direct gap lies at A. Here k is in the reciprocal axes of the conventional cell."]}, "run_times": {"relaxation_and_ground_state": ["The learned potential PET-MAD, first guess at the structure, which DFT may not use (3 atoms): 16 s on 4 vCPUs (AMD EPYC).", "r²SCAN+rVV10 single point (3 atoms, 144 k-points, spin-polarised): 12 s on 4 vCPUs (Intel Xeon).", "r²SCAN+rVV10 relaxation, 2 runs (3 atoms): 10 s (144 k-points, 7 steps) and 15 s (600 k-points, 6 steps) on 4 vCPUs (Intel Xeon).", "r²SCAN+rVV10 single point with band energies, 4 runs (3 atoms, 144 k-points): from 8 s (bands at 29 k-points) to 9 s (bands at 21 k-points) on 4 vCPUs (Intel Xeon), summing to 34 s.", "Together these used 5.8 vCPU-minutes."]}}